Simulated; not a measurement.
{"formula": "BaHf4Se8", "space_group": "R-3m", "property": "orbital make-up of the electronic states", "method": {"name": "r²SCAN+rVV10, with Löwdin's projections of the states", "program": "our DFT code", "known_error": "In our tests on 61 crystals, our DFT code and VASP agreed within 0.05 eV on a centre and 1 point on a share nine times in ten, but another choice of orbitals often changes a share by 10 to 60% of itself, and typically moves a centre by 0.1 eV, or by 0.3 for an early metal's d and 0.7 for a metal's p."}, "notes": ["Our DFT code projects the states on free atoms' orbitals, made orthogonal by Löwdin's method, and our own script averages over energy, so counts and shares are approximate.", "A shell's centre is the mean energy of the middle 80% of its filled states, over all its element's atoms, and its marks are the means around their 10% and 90% points. Its count includes its share of the bonds, so a formally empty shell has one too.", "Energies are from the Fermi level, and states are counted down to −17 eV. A shell may have gaps between its marks, so its centre is a mean and needn't be a level. Weight in a distant band can pull a mark far out, and the centre too.", "Densities of states are of both spins, and are converged to about 5%, except beside narrow peaks and in dips. Those at the Fermi level are averaged over about 0.1 eV, so beside a steep edge they take in its tail.", "The rest of the states lies in shells that aren't named, such as most elements' outer s, or in no orbital, as between the atoms. Most metals' empty p shells aren't projected on, so their neighbours' counts and shares take in part of that weight.", "The empty d shell of Ba is projected on for the shares, and not for the counts.", "The d shell of Ba is wide enough to take in part of the neighbours' states, so its weight at the Fermi level can be too high.", "These states are calculated without spin–orbit coupling, which would split Ba 5p, Hf 5d and Se 4p."], "values": {"filled_shells": {"Ba 5p": {"electrons_per_atom": 6.0, "centre_eV": -14.41, "lower_mark_eV": -15.2, "upper_mark_eV": -13.5}, "Hf 5d": {"electrons_per_atom": 2.8, "centre_eV": null, "lower_mark_eV": null, "upper_mark_eV": -0.8}, "Se 4p": {"electrons_per_atom": 4.6, "centre_eV": -4.0, "lower_mark_eV": -5.6, "upper_mark_eV": -2.5}}, "states_at_the_fermi_level_per_eV_per_atom": 0.32, "mean_states_per_eV_per_atom_in_ranges_from_the_fermi_level": {"−1.5 to 0 eV": 0.1, "−0.3 to 0 eV": 0.33, "0 to 0.3 eV": 0.36, "0 to 1.5 eV": 0.5}, "shares_at_the_fermi_level_percent": {"Hf 5d": 74, "Se 4p": 17, "Ba 5d": 4, "the rest": 6}, "states_at_the_fermi_level_per_eV_per_atom_of_its_element": {"Ba 5d": 0.15, "Hf 5d": 0.76, "Se 4p": 0.086}}, "structure": {"cell": {"a": 7.485, "c": 23.36}, "sites": [["Ba", "3a", 0, 0, 0], ["Hf", "3b", 0, 0, 0.5], ["Hf", "9d", 0.5, 0, 0.5], ["Se", "6c", 0, 0, 0.2341], ["Se", "18h", 0.164, 0.836, 0.568]], "relaxed_in": "r²SCAN+rVV10", "starting_structure": "a calculated one from the Alexandria database"}, "ground_state": {"method": "r²SCAN+rVV10", "program": "our DFT code", "energy_above_hull_meV_per_atom": 18, "magnetic_order": "none"}, "notes_on_the_results": {"notes": ["Part of Hf 5d lies far down, among the s bands, which pull its lower mark down to −11.3 eV, and can pull its centre too, which comes out at −4.39 eV, so neither is given as a value.", "Within 1.5 eV of the Fermi level the density of states, per eV and atom and averaged over about 0.1 eV, is highest (0.69) at +0.65 eV. Unaveraged, it is under 0.002, as in a gap or a very light band, from about −1.44 to −0.69 eV."]}, "run_times": {"this_property": ["Our DFT code, r²SCAN+rVV10 single point with density of states, 2 runs (13 atoms, 6×6×6 k-mesh, 11×11×11 k-mesh for the density of states): 43 to 46 s each on 16 vCPUs (AMD EPYC).", "Of these, the runs added for the analysis of the shells (methods run: r²SCAN+rVV10) used 11 vCPU-minutes.", "Of these, the runs added for the analysis of the Fermi level (methods run: r²SCAN+rVV10) used 12 vCPU-minutes.", "A calculation may also rest on runs that weren't added for it."]}}